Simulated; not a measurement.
{"formula": "CsNbMoO6", "space_group": "P3", "property": "refractive index and optical absorption", "method": {"name": "r²SCAN by independent particles, moved to HSE06's gap, without excitons, local fields, phonons or spin–orbit coupling", "program": "dft", "known_error": "In our tests on 54 crystals with direct gaps over 1.2 eV, it missed the refractive index measured below the gap by 3% on average, while Abbe numbers were about a quarter too high, and absorption near the edge was often only half the measured."}, "notes": ["The onsets share the error of HSE06's gap. In our tests on 35 oxides of early transition metals to which it gave over 4 eV, HSE06's gap was always wider than the measured one, mostly an edge of absorption, by 1.0 eV on average.", "Coordinates of k are in the reciprocal axes of the conventional cell.", "The remaining notes are on the crystal's structure and ground state.", "In a wide-gap oxide of Ti, V, Nb, Ta, Mo or W, the gap in r²SCAN is typically 0 to 15% below the measured edge of absorption, by our tests."], "caution": "The crystal's structure or ground state is in some doubt; see the notes after the results.", "values": {"refractive_index_at_long_wavelengths": 1.96, "electronic_permittivity": 3.86, "refractive_index_at_589_nm": 2.02, "refractive_index_at_589_nm_by_polarisation": {"across c": 2.1, "along c": 1.86}, "birefringence_at_long_wavelengths": 0.208, "birefringence_at_589_nm": 0.236, "abbe_number": 23, "onset_of_direct_absorption_at_1_per_μm_eV": 4.66, "onset_above_band_gap_eV": 0.16, "onset_of_direct_absorption_at_10_per_μm_eV": 4.74, "direct_absorption_at_589_nm_per_μm": 0, "efficiency_of_an_ideal_solar_cell_0.5_μm_thick_by_direct_absorption_percent": 0.0}, "structure": {"cell": {"a": 5.306, "c": 6.622}, "sites": [["Cs", "1a", 0, 0, 0], ["Nb", "1b", "1/3", "2/3", 0.4523], ["Mo", "1c", "2/3", "1/3", 0.5344], ["O", "3d", 0.4083, 0.0041, 0.6645], ["O", "3d", 0.414, 0.3986, 0.3273]], "relaxed_in": "r²SCAN", "starting_structure": "a calculated one from the Alexandria database"}, "ground_state": {"method": "r²SCAN", "program": "dft", "energy_above_hull_meV_per_atom": 74, "magnetic_order": "none"}, "notes_on_the_results": {"notes": ["Every transition is moved up by 1.04 eV, which makes the least direct gap 4.65 eV, as in HSE06. The band gap in HSE06 is 4.49 eV, and without phonons nothing is absorbed between the two.", "The transition across r²SCAN's least direct gap, at a point near k = (0.33, 0.33, 0.2), is weak: its Kane energy 2|p|²/m is 0.20 eV, as a mean over polarisations (0.30 across c and 0.00 along c). The first transition at that point whose mean Kane energy is 1 eV or more lies 0.67 eV higher. But absorption is strong just above that gap, so the transition across the least direct gap doesn't describe the edge.", "The polarisations' onsets lie close together: their spread, from where one reaches 1 per μm to where all do, is 0.06 eV.", "Up to 12 eV, the mean ε₂, smoothed by 0.1 eV, has 6 peaks, of which the lowest in energy and the most prominent are 5.6 at 5.4 eV, 3.8 at 7.4 eV, 4.4 at 8.8 eV and 4.6 at 10.1 eV.", "The remaining notes are on the crystal's structure and ground state.", "The crystal lies 74 meV per atom above another structure of this formula, one from our own calculations in space group Cc."]}, "run_times": {"this_property": ["HSE06 single point with band energies (9 atoms, 36 k-points, bands at 6 k-points): 31 s on 16 vCPUs (Intel Xeon).", "r²SCAN single point with independent-particle optics (9 atoms, 135 k-points, 79 bands, k·p interpolation between the k-points): 22 s on 4 vCPUs (Intel Xeon).", "r²SCAN single point with independent-particle optics (9 atoms, 135 k-points, 1 k-point for the optics, 28 empty bands): 12 s on 4 vCPUs (Intel Xeon).", "Together these used 11 vCPU-minutes."]}}